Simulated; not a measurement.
{"formula": "RbTl(SeO4)2", "space_group": "R-3", "property": "band gap", "method": {"name": "HSE06, without phonons or spin–orbit coupling, but for the values that name the coupling", "program": "dft", "known_error": "In our tests on 150 semiconductors to which it gave 1 to 4 eV, HSE06 missed the measured gap by 0.3 eV on average, and was up to about 1 eV too narrow in ionic ones."}, "notes": ["HSE06's band edges were sought on its k-mesh, at points where the ground state's bands lie at or near their edges, and where its own levels pointed to a narrower gap. So a place that symmetry doesn't fix is usually taken from those bands, and is only rough.", "The change that spin–orbit coupling makes to the gap is from HSE06 made self-consistent with it.", "Coordinates of k are in the reciprocal axes of the conventional cell."], "structure": {"cell": {"a": 5.138, "c": 25.677}, "sites": [["Rb", "3a", 0, 0, 0], ["Tl", "3b", 0, 0, 0.5], ["Se", "6c", 0, 0, 0.2408], ["O", "6c", 0, 0, 0.3038], ["O", "18f", -0.0027, 0.3038, 0.2193]], "relaxed_in": "r²SCAN", "starting_structure": "a calculated one from the Alexandria database"}, "values": {"band_gap_eV": 3.81, "gap_type": "indirect", "valence_top_at": "zone-boundary point k = (0, 0, 1.5)", "conduction_bottom_at": "Γ", "least_direct_gap_eV": 3.96, "least_direct_gap_at": "near k = (0, 0, 0.29)", "band_gap_with_spin_orbit_eV": 3.81, "least_direct_gap_with_spin_orbit_eV": 3.96}, "ground_state": {"method": "r²SCAN", "program": "dft", "energy_above_hull_meV_per_atom": 0, "band_gap_eV": 2.67, "band_gap_with_spin_orbit_eV": 2.67, "magnetic_order": "none"}, "run_times": {"this_property": ["HSE06 single point with band energies, 2 runs (12 atoms): 10 s (25 k-points, bands at 2 k-points) and 13 s (49 k-points, bands at 5 k-points) on 16 vCPUs.", "HSE06+SOC single point with band energies (12 atoms, 25 k-points, bands at 2 k-points): 61 s on 16 vCPUs (AMD EPYC).", "Together these used 22 vCPU-minutes."]}}